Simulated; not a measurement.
{"series": "Co(iPr-amd)* → Co(CH3CH(CH2)NC(CH3)NCH(CH3)CH3)* + H* (iPr-amd is N,N'-diisopropylacetamidinate, C8H17N2), on the clean faces of conductors", "what_changes": "the face", "about": "These values are gathered from the members' own records, and the series may have further members that aren't given here. A pair of members is compared in the methods that have both. The methods disagree on it if two put it in opposite orders, each by more than any stated margin, and it's otherwise too close to tell if one is within that margin. Signs are counted likewise. A percentage is null where the mean size is within the margin. Agreement between methods doesn't show that they're right.", "quantities": [{"quantity": "the reaction's energy, in eV", "methods_and_checks": ["Plane-wave PAW DFT. rev-vdW-DF2 made the structures and vibrations, from starts that learned potentials proposed, and r²SCAN+rVV10, optB88-vdW and RPBE are single points on those structures. optB88-vdW is close kin to rev-vdW-DF2, so their agreement shows little, and RPBE has no dispersion, so it binds large fragments too weakly. A star marks what is adsorbed. Each fragment is alone in its cell on a clean face, where a film that grows is crowded and rough. Energies are electronic, with no zero-point energy unless they say so. Against 9 binding energies of H, O and small molecules on Ru, Rh and Ir, derived from measurements, the mean absolute error was 0.33 eV (29% of the mean size) in rev-vdW-DF2, 0.49 (43%) in r²SCAN+rVV10, 0.33 (29%) in optB88-vdW and 0.29 (25%) in RPBE. In rev-vdW-DF2, all of them were too strong. RPBE's error is mostly that of NH₃ and two alkanes, which it binds too weakly or not at all. In rev-vdW-DF2, 7 differences between them of over 0.2 eV (0.61 on average) were 25% off, and 100% had the right sign. So rev-vdW-DF2 missed our pass mark (0.2 eV and 25%, with differences under 50% off and 85% right in sign). Trends between faces are barely tested. No measured case had a halogen, a precursor or a large ligand, or was on Mo or a compound. In all 26 whole reactions that were checked against tabulated enthalpies (of metal halides, carbonyls and RuO₄), all four methods put the way from the gaseous precursor to the film too far uphill, by a mean 1.6 to 1.9 eV a molecule (47% to 57% of the mean size). Their spread doesn't show this error, and how it's shared among the steps is unknown."], "members": [{"member": "Co(0001)", "note": "Co(CH3CH(CH2)NC(CH3)NCH(CH3)CH3)* changes the cell's moment by +1.1 μB in rev-vdW-DF2, but by +3.1 in r²SCAN+rVV10, so their magnetic states may differ.", "rev-vdW-DF2": -0.11, "r²SCAN+rVV10": -0.21, "optB88-vdW": 0.04, "RPBE": 0.16}, {"member": "CoAl(110)", "note": "Co(iPr-amd)* has a moment, but r²SCAN+rVV10 would make the whole slab a magnet. So that method ran without spin, and its energy includes rev-vdW-DF2's change with spin, of -0.46 eV. Co(iPr-amd)* had the program's warning on its electronic state: unconfirmed state. Co(CH3CH(CH2)NC(CH3)NCH(CH3)CH3)* has a moment, but r²SCAN+rVV10 would make the whole slab a magnet. So that method ran without spin, and its energy includes rev-vdW-DF2's change with spin, of -0.38 eV. Co(CH3CH(CH2)NC(CH3)NCH(CH3)CH3)* had the program's warning on its electronic state: unconfirmed state.", "rev-vdW-DF2": -0.32, "r²SCAN+rVV10": -0.32, "optB88-vdW": -0.21, "RPBE": -0.45}, {"member": "CoSi(100)", "note": "Co(iPr-amd)* has a moment, but r²SCAN+rVV10 would make the whole slab a magnet. So that method ran without spin, and its energy includes rev-vdW-DF2's change with spin, of -0.00 eV. Co(CH3CH(CH2)NC(CH3)NCH(CH3)CH3)* has a moment, but r²SCAN+rVV10 would make the whole slab a magnet. So that method ran without spin, and its energy includes rev-vdW-DF2's change with spin, of -0.00 eV.", "rev-vdW-DF2": 0.05, "r²SCAN+rVV10": -0.02, "optB88-vdW": 0.1, "RPBE": 0.12}], "agreement": {"margin": 0.05, "all methods but RPBE": {"on_each_member's_sign": {"agree": 1, "disagree": 0, "too_close_to_tell": 2}, "on_each_pair's_order": {"agree": 3, "disagree": 0}}, "all methods": {"on_each_member's_sign": {"agree": 1, "disagree": 1, "too_close_to_tell": 1}, "on_each_pair's_order": {"agree": 2, "disagree": 0, "too_close_to_tell": 1}}, "r²SCAN+rVV10 against rev-vdW-DF2": {"on_each_member's_sign": {"agree": 2, "disagree": 0, "too_close_to_tell": 1}, "on_each_pair's_order": {"agree": 3, "disagree": 0}, "mean_difference": -0.0567, "mean_absolute_difference_as_percent_of_the_mean_size": 35.4, "mean_absolute_difference_in_changes_between_members_as_percent_of_their_mean_size": 27.0}, "optB88-vdW against rev-vdW-DF2": {"on_each_member's_sign": {"agree": 1, "disagree": 0, "too_close_to_tell": 2}, "on_each_pair's_order": {"agree": 3, "disagree": 0}, "mean_difference": 0.103, "mean_absolute_difference_as_percent_of_the_mean_size": 64.6, "mean_absolute_difference_in_changes_between_members_as_percent_of_their_mean_size": 27.0}, "RPBE against rev-vdW-DF2": {"on_each_member's_sign": {"agree": 1, "disagree": 1, "too_close_to_tell": 1}, "on_each_pair's_order": {"agree": 2, "disagree": 0, "too_close_to_tell": 1}, "mean_difference": 0.07, "mean_absolute_difference_as_percent_of_the_mean_size": 97.9, "mean_absolute_difference_in_changes_between_members_as_percent_of_their_mean_size": 108.1}}}, {"quantity": "the barrier, as the rise from the reactants to the highest of them, the top and the products, in eV", "methods_and_checks": ["Plane-wave PAW DFT. rev-vdW-DF2 made the structures and vibrations, from starts that learned potentials proposed, and r²SCAN+rVV10, optB88-vdW and RPBE are single points on those structures. optB88-vdW is close kin to rev-vdW-DF2, so their agreement shows little, and RPBE has no dispersion, so it binds large fragments too weakly. A star marks what is adsorbed. Each fragment is alone in its cell on a clean face, where a film that grows is crowded and rough. Energies are electronic, with no zero-point energy unless they say so. Against 15 barriers of small molecules on Ru, Rh, Ir and NiAl, derived from measurements (three are those of functionals that match molecular beams, one of them RPBE), the mean absolute error was 0.41 eV (46% of the mean size) in rev-vdW-DF2, 0.50 (55%) in r²SCAN+rVV10, 0.35 (39%) in optB88-vdW and 0.16 (18%) in RPBE. On average rev-vdW-DF2 put the 7 from the gas 0.56 eV (77%) too low, the 5 splittings on the surface 0.29 eV (31%) too low and the 3 recombinations 0.28 eV (22%) too high. In rev-vdW-DF2, 29 differences between them of over 0.2 eV (0.87 on average) were 58% off, and 86% had the right sign. So rev-vdW-DF2 missed our pass mark (0.2 eV and 25%, with differences under 50% off and 85% right in sign). RPBE met it. Trends between faces are barely tested. No measured case had a halogen, a precursor or a large ligand, or was on Mo or a silicide. In all 26 whole reactions that were checked against tabulated enthalpies (of metal halides, carbonyls and RuO₄), all four methods put the way from the gaseous precursor to the film too far uphill, by a mean 1.6 to 1.9 eV a molecule (47% to 57% of the mean size). Their spread doesn't show this error, and how it's shared among the steps is unknown."], "members": [{"member": "Co(0001)", "note": "Co(CH3CH(CH2)NC(CH3)NCH(CH3)CH3)* changes the cell's moment by +1.1 μB in rev-vdW-DF2, but by +3.1 in r²SCAN+rVV10, so their magnetic states may differ. The top changes the cell's moment by +0.5 μB in rev-vdW-DF2, but by +3.0 in r²SCAN+rVV10, so their magnetic states may differ.", "rev-vdW-DF2": 0.87, "r²SCAN+rVV10": 1.03, "optB88-vdW": 0.99, "RPBE": 1.21}, {"member": "CoAl(110)", "note": "Co(iPr-amd)* has a moment, but r²SCAN+rVV10 would make the whole slab a magnet. So that method ran without spin, and its energy includes rev-vdW-DF2's change with spin, of -0.46 eV. Co(iPr-amd)* had the program's warning on its electronic state: unconfirmed state. Co(CH3CH(CH2)NC(CH3)NCH(CH3)CH3)* has a moment, but r²SCAN+rVV10 would make the whole slab a magnet. So that method ran without spin, and its energy includes rev-vdW-DF2's change with spin, of -0.38 eV. Co(CH3CH(CH2)NC(CH3)NCH(CH3)CH3)* had the program's warning on its electronic state: unconfirmed state. The top has a moment, but r²SCAN+rVV10 would make the whole slab a magnet. So that method ran without spin, and its energy includes rev-vdW-DF2's change with spin, of -0.44 eV.", "rev-vdW-DF2": 0.82, "r²SCAN+rVV10": 0.76, "optB88-vdW": 0.9, "RPBE": 0.32}, {"member": "CoSi(100)", "note": "Co(iPr-amd)* has a moment, but r²SCAN+rVV10 would make the whole slab a magnet. So that method ran without spin, and its energy includes rev-vdW-DF2's change with spin, of -0.00 eV. Co(CH3CH(CH2)NC(CH3)NCH(CH3)CH3)* has a moment, but r²SCAN+rVV10 would make the whole slab a magnet. So that method ran without spin, and its energy includes rev-vdW-DF2's change with spin, of -0.00 eV.", "rev-vdW-DF2": 1.0, "r²SCAN+rVV10": 0.98, "optB88-vdW": 1.11, "RPBE": 1.15}], "agreement": {"margin": 0.05, "all methods but RPBE": {"on_each_member's_sign": {"agree": 3, "disagree": 0}, "on_each_pair's_order": {"agree": 1, "disagree": 0, "too_close_to_tell": 2}}, "all methods": {"on_each_member's_sign": {"agree": 3, "disagree": 0}, "on_each_pair's_order": {"agree": 1, "disagree": 1, "too_close_to_tell": 1}}, "r²SCAN+rVV10 against rev-vdW-DF2": {"on_each_member's_sign": {"agree": 3, "disagree": 0}, "on_each_pair's_order": {"agree": 1, "disagree": 0, "too_close_to_tell": 2}, "mean_difference": 0.0267, "mean_absolute_difference_as_percent_of_the_mean_size": 8.9, "mean_absolute_difference_in_changes_between_members_as_percent_of_their_mean_size": 122.2}, "optB88-vdW against rev-vdW-DF2": {"on_each_member's_sign": {"agree": 3, "disagree": 0}, "on_each_pair's_order": {"agree": 2, "disagree": 0, "too_close_to_tell": 1}, "mean_difference": 0.103, "mean_absolute_difference_as_percent_of_the_mean_size": 11.5, "mean_absolute_difference_in_changes_between_members_as_percent_of_their_mean_size": 22.2}, "RPBE against rev-vdW-DF2": {"on_each_member's_sign": {"agree": 3, "disagree": 0}, "on_each_pair's_order": {"agree": 1, "disagree": 1, "too_close_to_tell": 1}, "mean_difference": -0.00333, "mean_absolute_difference_as_percent_of_the_mean_size": 36.8, "mean_absolute_difference_in_changes_between_members_as_percent_of_their_mean_size": 466.7}}}]}